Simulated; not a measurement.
{"material": "amorphous Sc₀.₉Y₀.₁O₁.₅ on 4H-SiC", "family": "amorphous insulators on GaN and silicon carbide", "design": {"channel": "4H-SiC", "host": "Sc", "guest": "Y", "share": 0.1, "nitrogen": 0}, "what": "one periodic stack of amorphous Sc₀.₉Y₀.₁O₁.₅ and 4H-SiC(0001), with two interfaces", "formula": "Sc36Y4C120H24O72Si120", "method": "Quenched from the melt with the learned potential PET-MAD, and partly relaxed in r²SCAN with the channel's inner planes held. The barriers use this stack's line-up, HSE06 edges for the channel, and dielectric-dependent PBE0 edges for the vibrating glass. The channel is two mirrored halves, whose backs are capped with hydrogen and face each other across a gap.", "check_against_measurements": {"summary": "Barriers for holes were compared with 18 photoemission values from three groups, mostly of simple oxides on GaN. A change of insulator within one group's values was 0.63 eV off, against 1.03 eV for predicting no change, but among the metal oxides alone it was hardly better than predicting no change. Barriers for electrons failed the same check (1.6 eV off, no better than no change), and oxynitrides, the interface's own dipole and the other properties are unchecked.", "properties": {"barrier for holes": {"bar": "missed, with an error in a change of 0.63 eV, where 0.5 was allowed and predicting no change gives 1.03", "least_change_taken_as_resolved": "0.65 eV"}}, "failed": {"barrier for electrons": "an error in a change of 1.63 eV, against a bar of 0.50 and 1.60 for predicting no change"}}, "known_limit": "Against 12 measured cases on GaN and SiC, ten of this method's conduction edges were within about 0.8 eV, as often high as low. MgO's was about 3 eV too low, and that of an oxide of Al and Ti 1.5 eV too high. So a change in the barrier for electrons between insulators was no better than predicting none.", "caveats": ["By our own rule, a cell is partly crystallised if its cations' strongest Bragg peak is over half a perfect crystal's. Glassy ones have 0.15 to 0.4 of it, and some lie between.", "The hybrid's gaps of these glasses can miss those of real films by about 2 eV either way. Silica's is 9.9 eV against a measured 8.9 (Afanas'ev and Stesmans, 2000), and MgO's barriers on GaN are 2.3 eV for holes and 0.1 for electrons, against a measured 1.2 and 2.8 (Supardan and colleagues, 2019)."], "quench_ps": 13.8, "partly_crystallised": false, "strongest_bragg_peak_of_the_cations": 0.462, "barriers_ev": {"electrons": 0.904, "holes": 1.919}, "r2scan_gap_at_one_k_point_ev": 1.655, "largest_force_left_ev_angstrom": 0.044, "structure_from_learned_potential": {"lattice_angstrom": [[9.228, 5.328, 0.0], [-9.228, 5.328, 0.0], [0.0, 0.0, 46.661]], "sites_fractional": [["Si", 0.0021, 0.5034, 0.5879], ["Si", 0.1666, 0.8354, 0.5878], ["Si", 0.0014, 0.0022, 0.5881], ["Si", 0.1653, 0.3316, 0.5879], ["Si", 0.3347, 0.6727, 0.5873], ["Si", 0.3329, 0.1688, 0.5876], ["Si", 0.4961, 0.4992, 0.5878], ["Si", 0.6674, 0.8384, 0.5866], ["Si", 0.5006, 0.0044, 0.5874], ["Si", 0.6678, 0.3365, 0.5875], ["Si", 0.8351, 0.6702, 0.587], ["Si", 0.8349, 0.1685, 0.5881], ["C", 0.1667, 0.669, 0.5739], ["C", 0.3333, 0.0014, 0.5741], ["C", 0.1669, 0.1679, 0.5738], ["C", 0.3313, 0.5019, 0.5746], ["C", 0.5009, 0.8378, 0.5737], ["C", 0.5009, 0.3356, 0.574], ["C", 0.6659, 0.6684, 0.5746], ["C", 0.8348, 0.003, 0.574], ["C", 0.6684, 0.1692, 0.5743], ["C", 0.8351, 0.5028, 0.5743], ["C", 0.001, 0.8356, 0.5741], ["C", 0.0001, 0.3353, 0.5745], ["Si", 0.1664, 0.6669, 0.5335], ["Si", 0.3332, 0.0001, 0.5336], ["Si", 0.1666, 0.1669, 0.5335], ["Si", 0.3327, 0.5, 0.5337], ["Si", 0.5, 0.8342, 0.5333], ["Si", 0.5001, 0.3337, 0.5336], ["Si", 0.6664, 0.6668, 0.5336], ["Si", 0.8338, 0.0008, 0.5335], ["Si", 0.6669, 0.1669, 0.5336], ["Si", 0.8337, 0.5004, 0.5336], ["Si", 0.0003, 0.8339, 0.5335], ["Si", 0.9999, 0.3336, 0.5337], ["C", 0.1667, 0.5, 0.52], ["C", 0.3333, 0.8333, 0.52], ["C", 0.1667, 1.0, 0.52], ["C", 0.3333, 0.3333, 0.52], ["C", 0.5, 0.6667, 0.52], ["C", 0.5, 0.1667, 0.52], ["C", 0.6667, 0.5, 0.52], ["C", 0.8333, 0.8333, 0.52], ["C", 0.6667, 1.0, 0.52], ["C", 0.8333, 0.3333, 0.52], ["C", 0.0, 0.6667, 0.52], ["C", 0.0, 0.1667, 0.52], ["Si", 0.1667, 0.5, 0.4794], ["Si", 0.3333, 0.8333, 0.4794], ["Si", 0.1667, 1.0, 0.4794], ["Si", 0.3333, 0.3333, 0.4794], ["Si", 0.5, 0.6667, 0.4794], ["Si", 0.5, 0.1667, 0.4794], ["Si", 0.6667, 0.5, 0.4794], ["Si", 0.8333, 0.8333, 0.4794], ["Si", 0.6667, 1.0, 0.4794], ["Si", 0.8333, 0.3333, 0.4794], ["Si", 0.0, 0.6667, 0.4794], ["Si", 0.0, 0.1667, 0.4794], ["C", 0.1667, 0.6667, 0.4659], ["C", 0.3333, 0.0, 0.4659], ["C", 0.1667, 0.1667, 0.4659], ["C", 0.3333, 0.5, 0.4659], ["C", 0.5, 0.8333, 0.4659], ["C", 0.5, 0.3333, 0.4659], ["C", 0.6667, 0.6667, 0.4659], ["C", 0.8333, 0.0, 0.4659], ["C", 0.6667, 0.1667, 0.4659], ["C", 0.8333, 0.5, 0.4659], ["C", 0.0, 0.8333, 0.4659], ["C", 0.0, 0.3333, 0.4659], ["Si", 0.1667, 0.6667, 0.4254], ["Si", 0.3333, 0.0, 0.4254], ["Si", 0.1667, 0.1667, 0.4254], ["Si", 0.3333, 0.5, 0.4254], ["Si", 0.5, 0.8333, 0.4254], ["Si", 0.5, 0.3333, 0.4254], ["Si", 0.6667, 0.6667, 0.4254], ["Si", 0.8333, 0.0, 0.4254], ["Si", 0.6667, 0.1667, 0.4254], ["Si", 0.8333, 0.5, 0.4254], ["Si", 0.0, 0.8333, 0.4254], ["Si", 0.0, 0.3333, 0.4254], ["C", 1.0, 0.5, 0.412], ["C", 0.1667, 0.8333, 0.412], ["C", 0.0, 0.0, 0.412], ["C", 0.1667, 0.3333, 0.412], ["C", 0.3333, 0.6667, 0.412], ["C", 0.3333, 0.1667, 0.412], ["C", 0.5, 0.5, 0.412], ["C", 0.6667, 0.8333, 0.412], ["C", 0.5, 1.0, 0.412], ["C", 0.6667, 0.3333, 0.412], ["C", 0.8333, 0.6667, 0.412], ["C", 0.8333, 0.1667, 0.412], ["Si", 1.0, 0.5, 0.3715], ["Si", 0.1667, 0.8333, 0.3715], ["Si", 0.0, 0.0, 0.3715], ["Si", 0.1667, 0.3333, 0.3715], ["Si", 0.3333, 0.6667, 0.3715], ["Si", 0.3333, 0.1667, 0.3715], ["Si", 0.5, 0.5, 0.3715], ["Si", 0.6667, 0.8333, 0.3715], ["Si", 0.5, 1.0, 0.3715], ["Si", 0.6667, 0.3333, 0.3715], ["Si", 0.8333, 0.6667, 0.3715], ["Si", 0.8333, 0.1667, 0.3715], ["C", 0.1667, 0.6667, 0.3579], ["C", 0.3333, 0.0, 0.3579], ["C", 0.1667, 0.1667, 0.3579], ["C", 0.3333, 0.5, 0.3579], ["C", 0.5, 0.8333, 0.3579], ["C", 0.5, 0.3333, 0.3579], ["C", 0.6667, 0.6667, 0.3579], ["C", 0.8333, 0.0, 0.3579], ["C", 0.6667, 0.1667, 0.3579], ["C", 0.8333, 0.5, 0.3579], ["C", 0.0, 0.8333, 0.3579], ["C", 0.0, 0.3333, 0.3579], ["H", 0.1667, 0.6667, 0.335], ["H", 0.3333, 0.0, 0.335], ["H", 0.1667, 0.1667, 0.335], ["H", 0.3333, 0.5, 0.335], ["H", 0.5, 0.8333, 0.335], ["H", 0.5, 0.3333, 0.335], ["H", 0.6667, 0.6667, 0.335], ["H", 0.8333, 0.0, 0.335], ["H", 0.6667, 0.1667, 0.335], ["H", 0.8333, 0.5, 0.335], ["H", 0.0, 0.8333, 0.335], ["H", 0.0, 0.3333, 0.335], ["Si", 0.001, 0.4982, 0.0004], ["Si", 0.1662, 0.8345, 0.9995], ["Si", 0.9984, 0.9986, 0.0007], ["Si", 0.166, 0.3327, 0.0009], ["Si", 0.3343, 0.6703, 0.9986], ["Si", 0.3311, 0.1654, 0.9988], ["Si", 0.5009, 0.4995, 0.0074], ["Si", 0.6693, 0.8347, 0.9978], ["Si", 0.4991, 0.9987, 0.0003], ["Si", 0.6686, 0.3344, 0.999], ["Si", 0.8381, 0.6668, 0.9998], ["Si", 0.8314, 0.1657, 0.9987], ["C", 0.1679, 0.6673, 0.0132], ["C", 0.3328, 0.0006, 0.0133], ["C", 0.1659, 0.1662, 0.0135], ["C", 0.334, 0.5024, 0.0131], ["C", 0.5019, 0.832, 0.0126], ["C", 0.4995, 0.3319, 0.0133], ["C", 0.6693, 0.6673, 0.0127], ["C", 0.832, 0.9991, 0.0132], ["C", 0.6656, 0.1668, 0.0134], ["C", 0.8347, 0.5002, 0.0133], ["C", 0.0002, 0.8333, 0.0138], ["C", 0.9997, 0.3319, 0.0136], ["Si", 0.1671, 0.6673, 0.0537], ["Si", 0.3329, 1.0, 0.0537], ["Si", 0.1659, 0.1659, 0.0539], ["Si", 0.3329, 0.5008, 0.0546], ["Si", 0.5005, 0.8335, 0.0534], ["Si", 0.4999, 0.3321, 0.0545], ["Si", 0.6679, 0.6677, 0.0544], ["Si", 0.8327, 0.0001, 0.0536], ["Si", 0.6668, 0.1667, 0.0536], ["Si", 0.834, 0.5, 0.0538], ["Si", 0.0004, 0.8333, 0.054], ["Si", 0.9992, 0.3324, 0.0539], ["C", 0.1667, 0.5, 0.0673], ["C", 0.3333, 0.8333, 0.0673], ["C", 0.1667, 1.0, 0.0673], ["C", 0.3333, 0.3333, 0.0673], ["C", 0.5, 0.6667, 0.0673], ["C", 0.5, 0.1667, 0.0673], ["C", 0.6667, 0.5, 0.0673], ["C", 0.8333, 0.8333, 0.0673], ["C", 0.6667, 1.0, 0.0673], ["C", 0.8333, 0.3333, 0.0673], ["C", 0.0, 0.6667, 0.0673], ["C", 0.0, 0.1667, 0.0673], ["Si", 0.1667, 0.5, 0.1079], ["Si", 0.3333, 0.8333, 0.1079], ["Si", 0.1667, 1.0, 0.1079], ["Si", 0.3333, 0.3333, 0.1079], ["Si", 0.5, 0.6667, 0.1079], ["Si", 0.5, 0.1667, 0.1079], ["Si", 0.6667, 0.5, 0.1079], ["Si", 0.8333, 0.8333, 0.1079], ["Si", 0.6667, 1.0, 0.1079], ["Si", 0.8333, 0.3333, 0.1079], ["Si", 0.0, 0.6667, 0.1079], ["Si", 0.0, 0.1667, 0.1079], ["C", 0.1667, 0.6667, 0.1214], ["C", 0.3333, 0.0, 0.1214], ["C", 0.1667, 0.1667, 0.1214], ["C", 0.3333, 0.5, 0.1214], ["C", 0.5, 0.8333, 0.1214], ["C", 0.5, 0.3333, 0.1214], ["C", 0.6667, 0.6667, 0.1214], ["C", 0.8333, 0.0, 0.1214], ["C", 0.6667, 0.1667, 0.1214], ["C", 0.8333, 0.5, 0.1214], ["C", 0.0, 0.8333, 0.1214], ["C", 0.0, 0.3333, 0.1214], ["Si", 0.1667, 0.6667, 0.1619], ["Si", 0.3333, 0.0, 0.1619], ["Si", 0.1667, 0.1667, 0.1619], ["Si", 0.3333, 0.5, 0.1619], ["Si", 0.5, 0.8333, 0.1619], ["Si", 0.5, 0.3333, 0.1619], ["Si", 0.6667, 0.6667, 0.1619], ["Si", 0.8333, 0.0, 0.1619], ["Si", 0.6667, 0.1667, 0.1619], ["Si", 0.8333, 0.5, 0.1619], ["Si", 0.0, 0.8333, 0.1619], ["Si", 0.0, 0.3333, 0.1619], ["C", 1.0, 0.5, 0.1753], ["C", 0.1667, 0.8333, 0.1753], ["C", 0.0, 0.0, 0.1753], ["C", 0.1667, 0.3333, 0.1753], ["C", 0.3333, 0.6667, 0.1753], ["C", 0.3333, 0.1667, 0.1753], ["C", 0.5, 0.5, 0.1753], ["C", 0.6667, 0.8333, 0.1753], ["C", 0.5, 1.0, 0.1753], ["C", 0.6667, 0.3333, 0.1753], ["C", 0.8333, 0.6667, 0.1753], ["C", 0.8333, 0.1667, 0.1753], ["Si", 1.0, 0.5, 0.2158], ["Si", 0.1667, 0.8333, 0.2158], ["Si", 0.0, 0.0, 0.2158], ["Si", 0.1667, 0.3333, 0.2158], ["Si", 0.3333, 0.6667, 0.2158], ["Si", 0.3333, 0.1667, 0.2158], ["Si", 0.5, 0.5, 0.2158], ["Si", 0.6667, 0.8333, 0.2158], ["Si", 0.5, 1.0, 0.2158], ["Si", 0.6667, 0.3333, 0.2158], ["Si", 0.8333, 0.6667, 0.2158], ["Si", 0.8333, 0.1667, 0.2158], ["C", 0.1667, 0.6667, 0.2294], ["C", 0.3333, 0.0, 0.2294], ["C", 0.1667, 0.1667, 0.2294], ["C", 0.3333, 0.5, 0.2294], ["C", 0.5, 0.8333, 0.2294], ["C", 0.5, 0.3333, 0.2294], ["C", 0.6667, 0.6667, 0.2294], ["C", 0.8333, 0.0, 0.2294], ["C", 0.6667, 0.1667, 0.2294], ["C", 0.8333, 0.5, 0.2294], ["C", 0.0, 0.8333, 0.2294], ["C", 0.0, 0.3333, 0.2294], ["H", 0.1667, 0.6667, 0.2523], ["H", 0.3333, 0.0, 0.2523], ["H", 0.1667, 0.1667, 0.2523], ["H", 0.3333, 0.5, 0.2523], ["H", 0.5, 0.8333, 0.2523], ["H", 0.5, 0.3333, 0.2523], ["H", 0.6667, 0.6667, 0.2523], ["H", 0.8333, 0.0, 0.2523], ["H", 0.6667, 0.1667, 0.2523], ["H", 0.8333, 0.5, 0.2523], ["H", 0.0, 0.8333, 0.2523], ["H", 0.0, 0.3333, 0.2523], ["Sc", 0.8951, 0.8134, 0.8718], ["O", 0.8355, 0.6752, 0.6227], ["O", 0.3991, 0.1092, 0.7879], ["O", 0.1648, 0.8291, 0.6231], ["O", 0.5782, 0.0406, 0.7468], ["Sc", 0.8403, 0.3501, 0.6509], ["Sc", 0.4656, 0.7191, 0.7059], ["O", 0.8489, 0.6772, 0.9647], ["O", 0.5643, 0.4584, 0.7868], ["O", 0.8605, 0.0639, 0.7923], ["O", 0.9632, 0.985, 0.9053], ["O", 0.9322, 0.1782, 0.8559], ["Sc", 0.6306, 0.6309, 0.7563], ["O", 0.8312, 0.4101, 0.912], ["O", 0.2321, 0.2357, 0.7967], ["Y", 0.1605, 0.1713, 0.9379], ["Sc", 0.1907, 0.0132, 0.7001], ["O", 0.5197, 0.3304, 0.6827], ["O", 0.7566, 0.8591, 0.8526], ["O", 0.2658, 0.1937, 0.8955], ["O", 0.3614, 0.0665, 0.8443], ["O", 0.6523, 0.668, 0.6826], ["Y", 0.6554, 0.1672, 0.9378], ["Y", 0.5812, 0.1744, 0.7108], ["O", 0.213, 0.3034, 0.7403], ["Sc", 0.4923, 0.2001, 0.6481], ["O", 0.307, 0.5073, 0.6921], ["O", 0.3696, 0.1401, 0.731], ["O", 0.7468, 0.1202, 0.8995], ["O", 0.3517, 0.021, 0.6759], ["O", 0.4986, 0.8474, 0.6731], ["Sc", 0.8781, 0.9126, 0.8137], ["Sc", 0.2203, 0.0614, 0.8151], ["Sc", 0.0184, 0.1452, 0.6519], ["O", 0.0027, 0.0067, 0.6226], ["Sc", 0.8306, 0.8502, 0.7025], ["O", 0.5048, 0.4626, 0.7318], ["Sc", 0.0635, 0.2242, 0.7735], ["O", 0.4308, 0.0208, 0.9118], ["O", 0.8368, 0.1676, 0.6238], ["Sc", 0.7205, 0.0171, 0.8634], ["O", 0.3441, 0.7745, 0.7301], ["Sc", 0.7583, 0.0096, 0.7522], ["O", 0.0539, 0.9253, 0.7931], ["O", 0.1527, 0.864, 0.7356], ["Sc", 0.5535, 0.1952, 0.8219], ["O", 0.6845, 0.8251, 0.9633], ["O", 0.9021, 0.4112, 0.8557], ["Sc", 0.393, 0.2951, 0.766], ["Sc", 0.9962, 0.703, 0.6523], ["Sc", 0.7024, 0.5068, 0.7024], ["O", 0.4903, 0.9861, 0.9654], ["Sc", 0.9241, 0.3098, 0.8899], ["O", 0.6685, 0.1743, 0.6688], ["Sc", 0.3163, 0.8474, 0.9384], ["O", 0.7462, 0.3434, 0.8012], ["O", 0.0058, 0.8442, 0.6831], ["O", 0.6656, 0.3386, 0.9649], ["O", 0.3401, 0.1731, 0.6221], ["O", 0.8225, 0.1633, 0.9644], ["Sc", 0.8748, 0.2771, 0.8216], ["O", 0.1773, 0.3468, 0.9661], ["Sc", 0.7713, 0.5504, 0.804], ["Sc", 0.1482, 0.6906, 0.7155], ["Sc", 0.3373, 0.8571, 0.65], ["O", 0.665, 0.8417, 0.622], ["Sc", 0.965, 0.8039, 0.7588], ["O", 0.3262, 0.6677, 0.9632], ["Y", 0.2018, 0.5076, 0.6508], ["O", 0.6618, 0.0993, 0.8327], ["O", 0.1645, 0.8346, 0.9646], ["O", 0.6725, 0.3335, 0.6227], ["Sc", 0.6756, 0.9994, 0.6514], ["O", 0.1647, 0.1808, 0.6856], ["O", 0.0051, 0.4958, 0.9653], ["O", 0.1006, 0.3267, 0.9096], ["O", 0.0511, 0.9876, 0.8475], ["O", 0.5894, 0.3134, 0.8624], ["O", 0.1456, 0.656, 0.9196], ["O", 0.1569, 0.3236, 0.6231], ["Sc", 0.3564, 0.3514, 0.7024], ["O", 0.5018, 0.0092, 0.6232], ["Sc", 0.8918, 0.4107, 0.7593], ["O", 0.9272, 0.6045, 0.7748], ["Sc", 0.657, 0.6672, 0.6408], ["O", 0.3255, 0.1733, 0.9646], ["O", 0.8335, 0.002, 0.6748], ["Sc", 0.4139, 0.1475, 0.8824], ["O", 0.7327, 0.3739, 0.7294], ["O", 0.8479, 0.6842, 0.9068], ["O", 0.8333, 0.6418, 0.8449], ["O", 0.493, 0.5033, 0.6229], ["O", 0.0037, 0.5065, 0.6237], ["Sc", 0.9401, 0.5962, 0.9346], ["Sc", 0.0797, 0.1397, 0.8758], ["O", 0.7736, 0.7426, 0.7881], ["Sc", 0.367, 0.9688, 0.7539], ["O", 0.6299, 0.8006, 0.7346], ["Sc", 0.1617, 0.4959, 0.9395], ["O", 0.0032, 0.3275, 0.6717], ["O", 0.8488, 0.5202, 0.6727], ["O", 0.8006, 0.6748, 0.7302], ["O", 0.9032, 0.2135, 0.7405], ["O", 0.015, 0.3643, 0.7901], ["O", 0.9267, 0.9647, 0.7384], ["Sc", 0.8438, 0.8372, 0.9395], ["O", 0.9964, 0.9932, 0.9653], ["Sc", 0.7787, 0.4791, 0.8736], ["Sc", 0.0677, 0.3284, 0.7131], ["O", 0.3348, 0.6879, 0.6223], ["O", 0.1699, 0.6883, 0.6722], ["O", 0.0546, 0.4939, 0.7295]]}, "structure_after_r2scan": {"lattice_angstrom": [[9.228, 5.328, 0.0], [-9.228, 5.328, 0.0], [0.0, 0.0, 46.661]], "sites_fractional": [["Si", 0.001, 0.5012, 0.5876], ["Si", 0.1658, 0.8333, 0.5876], ["Si", 0.0003, 0.9999, 0.5877], ["Si", 0.1643, 0.3292, 0.5875], ["Si", 0.3335, 0.6701, 0.587], ["Si", 0.3322, 0.1669, 0.5874], ["Si", 0.4956, 0.4975, 0.5876], ["Si", 0.6665, 0.8362, 0.5863], ["Si", 0.4995, 0.0019, 0.5871], ["Si", 0.6668, 0.334, 0.5873], ["Si", 0.8343, 0.6682, 0.5869], ["Si", 0.8337, 0.1661, 0.5878], ["C", 0.1659, 0.6671, 0.5738], ["C", 0.3324, 0.9997, 0.5741], ["C", 0.1663, 0.166, 0.5736], ["C", 0.3306, 0.4999, 0.5745], ["C", 0.5, 0.8356, 0.5736], ["C", 0.5002, 0.334, 0.574], ["C", 0.6654, 0.6667, 0.5743], ["C", 0.8339, 0.001, 0.5738], ["C", 0.6673, 0.1672, 0.5742], ["C", 0.834, 0.5009, 0.5743], ["C", 0.0002, 0.8336, 0.574], ["C", 0.9992, 0.3334, 0.5744], ["Si", 0.1662, 0.6665, 0.5334], ["Si", 0.333, 0.9997, 0.5336], ["Si", 0.1666, 0.1665, 0.5335], ["Si", 0.3325, 0.4996, 0.5337], ["Si", 0.4998, 0.8339, 0.5333], ["Si", 0.5, 0.3334, 0.5336], ["Si", 0.6664, 0.6665, 0.5335], ["Si", 0.8336, 0.0004, 0.5334], ["Si", 0.6667, 0.1665, 0.5336], ["Si", 0.8335, 0.5001, 0.5336], ["Si", 0.0002, 0.8335, 0.5335], ["Si", 0.9997, 0.3332, 0.5337], ["C", 0.1667, 0.5, 0.52], ["C", 0.3333, 0.8333, 0.52], ["C", 0.1667, 1.0, 0.52], ["C", 0.3333, 0.3333, 0.52], ["C", 0.5, 0.6667, 0.52], ["C", 0.5, 0.1667, 0.52], ["C", 0.6667, 0.5, 0.52], ["C", 0.8333, 0.8333, 0.52], ["C", 0.6667, 1.0, 0.52], ["C", 0.8333, 0.3333, 0.52], ["C", 0.0, 0.6667, 0.52], ["C", 0.0, 0.1667, 0.52], ["Si", 0.1667, 0.5, 0.4794], ["Si", 0.3333, 0.8333, 0.4794], ["Si", 0.1667, 1.0, 0.4794], ["Si", 0.3333, 0.3333, 0.4794], ["Si", 0.5, 0.6667, 0.4794], ["Si", 0.5, 0.1667, 0.4794], ["Si", 0.6667, 0.5, 0.4794], ["Si", 0.8333, 0.8333, 0.4794], ["Si", 0.6667, 1.0, 0.4794], ["Si", 0.8333, 0.3333, 0.4794], ["Si", 0.0, 0.6667, 0.4794], ["Si", 0.0, 0.1667, 0.4794], ["C", 0.1667, 0.6667, 0.4659], ["C", 0.3333, 0.0, 0.4659], ["C", 0.1667, 0.1667, 0.4659], ["C", 0.3333, 0.5, 0.4659], ["C", 0.5, 0.8333, 0.4659], ["C", 0.5, 0.3333, 0.4659], ["C", 0.6667, 0.6667, 0.4659], ["C", 0.8333, 0.0, 0.4659], ["C", 0.6667, 0.1667, 0.4659], ["C", 0.8333, 0.5, 0.4659], ["C", 0.0, 0.8333, 0.4659], ["C", 0.0, 0.3333, 0.4659], ["Si", 0.1667, 0.6667, 0.4254], ["Si", 0.3333, 0.0, 0.4254], ["Si", 0.1667, 0.1667, 0.4254], ["Si", 0.3333, 0.5, 0.4254], ["Si", 0.5, 0.8333, 0.4254], ["Si", 0.5, 0.3333, 0.4254], ["Si", 0.6667, 0.6667, 0.4254], ["Si", 0.8333, 0.0, 0.4254], ["Si", 0.6667, 0.1667, 0.4254], ["Si", 0.8333, 0.5, 0.4254], ["Si", 0.0, 0.8333, 0.4254], ["Si", 0.0, 0.3333, 0.4254], ["C", 1.0, 0.5, 0.412], ["C", 0.1667, 0.8333, 0.412], ["C", 0.0, 0.0, 0.412], ["C", 0.1667, 0.3333, 0.412], ["C", 0.3333, 0.6667, 0.412], ["C", 0.3333, 0.1667, 0.412], ["C", 0.5, 0.5, 0.412], ["C", 0.6667, 0.8333, 0.412], ["C", 0.5, 1.0, 0.412], ["C", 0.6667, 0.3333, 0.412], ["C", 0.8333, 0.6667, 0.412], ["C", 0.8333, 0.1667, 0.412], ["Si", 1.0, 0.5, 0.3715], ["Si", 0.1667, 0.8333, 0.3715], ["Si", 0.0, 0.0, 0.3715], ["Si", 0.1667, 0.3333, 0.3715], ["Si", 0.3333, 0.6667, 0.3715], ["Si", 0.3333, 0.1667, 0.3715], ["Si", 0.5, 0.5, 0.3715], ["Si", 0.6667, 0.8333, 0.3715], ["Si", 0.5, 1.0, 0.3715], ["Si", 0.6667, 0.3333, 0.3715], ["Si", 0.8333, 0.6667, 0.3715], ["Si", 0.8333, 0.1667, 0.3715], ["C", 0.1667, 0.6667, 0.3579], ["C", 0.3333, 0.0, 0.3579], ["C", 0.1667, 0.1667, 0.3579], ["C", 0.3333, 0.5, 0.3579], ["C", 0.5, 0.8333, 0.3579], ["C", 0.5, 0.3333, 0.3579], ["C", 0.6667, 0.6667, 0.3579], ["C", 0.8333, 0.0, 0.3579], ["C", 0.6667, 0.1667, 0.3579], ["C", 0.8333, 0.5, 0.3579], ["C", 0.0, 0.8333, 0.3579], ["C", 0.0, 0.3333, 0.3579], ["H", 0.1667, 0.6667, 0.335], ["H", 0.3333, 0.0, 0.335], ["H", 0.1667, 0.1667, 0.335], ["H", 0.3333, 0.5, 0.335], ["H", 0.5, 0.8333, 0.335], ["H", 0.5, 0.3333, 0.335], ["H", 0.6667, 0.6667, 0.335], ["H", 0.8333, 0.0, 0.335], ["H", 0.6667, 0.1667, 0.335], ["H", 0.8333, 0.5, 0.335], ["H", 0.0, 0.8333, 0.335], ["H", 0.0, 0.3333, 0.335], ["Si", 0.0007, 0.4974, 0.0004], ["Si", 0.1658, 0.8338, 0.9994], ["Si", 0.998, 0.9979, 0.0005], ["Si", 0.166, 0.332, 0.0009], ["Si", 0.3341, 0.6694, 0.9987], ["Si", 0.3314, 0.1652, 0.9987], ["Si", 0.5007, 0.4989, 0.0072], ["Si", 0.6688, 0.8336, 0.9979], ["Si", 0.4986, 0.9977, 0.0002], ["Si", 0.6682, 0.3338, 0.9989], ["Si", 0.8377, 0.6659, 0.9998], ["Si", 0.8314, 0.165, 0.9986], ["C", 0.1674, 0.6666, 0.0131], ["C", 0.3327, 0.9999, 0.0132], ["C", 0.1658, 0.1655, 0.0134], ["C", 0.334, 0.5018, 0.0131], ["C", 0.5016, 0.8314, 0.0126], ["C", 0.4995, 0.3315, 0.0132], ["C", 0.669, 0.6666, 0.0128], ["C", 0.8321, 0.9987, 0.0131], ["C", 0.6654, 0.166, 0.0132], ["C", 0.8345, 0.4994, 0.0132], ["C", 0.0, 0.8329, 0.0137], ["C", 0.9996, 0.3313, 0.0135], ["Si", 0.1671, 0.6672, 0.0536], ["Si", 0.3328, 0.9999, 0.0535], ["Si", 0.1657, 0.1656, 0.0538], ["Si", 0.3329, 0.5007, 0.0546], ["Si", 0.5005, 0.8333, 0.0534], ["Si", 0.4998, 0.3321, 0.0544], ["Si", 0.6677, 0.6674, 0.0544], ["Si", 0.8326, 0.0, 0.0534], ["Si", 0.6667, 0.1666, 0.0534], ["Si", 0.834, 0.4998, 0.0537], ["Si", 0.0004, 0.8331, 0.0539], ["Si", 0.9991, 0.3321, 0.0538], ["C", 0.1667, 0.5, 0.0673], ["C", 0.3333, 0.8333, 0.0673], ["C", 0.1667, 1.0, 0.0673], ["C", 0.3333, 0.3333, 0.0673], ["C", 0.5, 0.6667, 0.0673], ["C", 0.5, 0.1667, 0.0673], ["C", 0.6667, 0.5, 0.0673], ["C", 0.8333, 0.8333, 0.0673], ["C", 0.6667, 1.0, 0.0673], ["C", 0.8333, 0.3333, 0.0673], ["C", 0.0, 0.6667, 0.0673], ["C", 0.0, 0.1667, 0.0673], ["Si", 0.1667, 0.5, 0.1079], ["Si", 0.3333, 0.8333, 0.1079], ["Si", 0.1667, 1.0, 0.1079], ["Si", 0.3333, 0.3333, 0.1079], ["Si", 0.5, 0.6667, 0.1079], ["Si", 0.5, 0.1667, 0.1079], ["Si", 0.6667, 0.5, 0.1079], ["Si", 0.8333, 0.8333, 0.1079], ["Si", 0.6667, 1.0, 0.1079], ["Si", 0.8333, 0.3333, 0.1079], ["Si", 0.0, 0.6667, 0.1079], ["Si", 0.0, 0.1667, 0.1079], ["C", 0.1667, 0.6667, 0.1214], ["C", 0.3333, 0.0, 0.1214], ["C", 0.1667, 0.1667, 0.1214], ["C", 0.3333, 0.5, 0.1214], ["C", 0.5, 0.8333, 0.1214], ["C", 0.5, 0.3333, 0.1214], ["C", 0.6667, 0.6667, 0.1214], ["C", 0.8333, 0.0, 0.1214], ["C", 0.6667, 0.1667, 0.1214], ["C", 0.8333, 0.5, 0.1214], ["C", 0.0, 0.8333, 0.1214], ["C", 0.0, 0.3333, 0.1214], ["Si", 0.1667, 0.6667, 0.1619], ["Si", 0.3333, 0.0, 0.1619], ["Si", 0.1667, 0.1667, 0.1619], ["Si", 0.3333, 0.5, 0.1619], ["Si", 0.5, 0.8333, 0.1619], ["Si", 0.5, 0.3333, 0.1619], ["Si", 0.6667, 0.6667, 0.1619], ["Si", 0.8333, 0.0, 0.1619], ["Si", 0.6667, 0.1667, 0.1619], ["Si", 0.8333, 0.5, 0.1619], ["Si", 0.0, 0.8333, 0.1619], ["Si", 0.0, 0.3333, 0.1619], ["C", 1.0, 0.5, 0.1753], ["C", 0.1667, 0.8333, 0.1753], ["C", 0.0, 0.0, 0.1753], ["C", 0.1667, 0.3333, 0.1753], ["C", 0.3333, 0.6667, 0.1753], ["C", 0.3333, 0.1667, 0.1753], ["C", 0.5, 0.5, 0.1753], ["C", 0.6667, 0.8333, 0.1753], ["C", 0.5, 1.0, 0.1753], ["C", 0.6667, 0.3333, 0.1753], ["C", 0.8333, 0.6667, 0.1753], ["C", 0.8333, 0.1667, 0.1753], ["Si", 1.0, 0.5, 0.2158], ["Si", 0.1667, 0.8333, 0.2158], ["Si", 0.0, 0.0, 0.2158], ["Si", 0.1667, 0.3333, 0.2158], ["Si", 0.3333, 0.6667, 0.2158], ["Si", 0.3333, 0.1667, 0.2158], ["Si", 0.5, 0.5, 0.2158], ["Si", 0.6667, 0.8333, 0.2158], ["Si", 0.5, 1.0, 0.2158], ["Si", 0.6667, 0.3333, 0.2158], ["Si", 0.8333, 0.6667, 0.2158], ["Si", 0.8333, 0.1667, 0.2158], ["C", 0.1667, 0.6667, 0.2294], ["C", 0.3333, 0.0, 0.2294], ["C", 0.1667, 0.1667, 0.2294], ["C", 0.3333, 0.5, 0.2294], ["C", 0.5, 0.8333, 0.2294], ["C", 0.5, 0.3333, 0.2294], ["C", 0.6667, 0.6667, 0.2294], ["C", 0.8333, 0.0, 0.2294], ["C", 0.6667, 0.1667, 0.2294], ["C", 0.8333, 0.5, 0.2294], ["C", 0.0, 0.8333, 0.2294], ["C", 0.0, 0.3333, 0.2294], ["H", 0.1667, 0.6667, 0.2523], ["H", 0.3333, 0.0, 0.2523], ["H", 0.1667, 0.1667, 0.2523], ["H", 0.3333, 0.5, 0.2523], ["H", 0.5, 0.8333, 0.2523], ["H", 0.5, 0.3333, 0.2523], ["H", 0.6667, 0.6667, 0.2523], ["H", 0.8333, 0.0, 0.2523], ["H", 0.6667, 0.1667, 0.2523], ["H", 0.8333, 0.5, 0.2523], ["H", 0.0, 0.8333, 0.2523], ["H", 0.0, 0.3333, 0.2523], ["Sc", 0.8943, 0.807, 0.872], ["O", 0.8337, 0.6716, 0.6225], ["O", 0.3954, 0.0952, 0.7879], ["O", 0.1639, 0.8254, 0.6229], ["O", 0.5761, 0.03, 0.7465], ["Sc", 0.8386, 0.3443, 0.6504], ["Sc", 0.4673, 0.7107, 0.705], ["O", 0.8475, 0.6752, 0.9646], ["O", 0.5621, 0.4451, 0.7862], ["O", 0.8587, 0.0497, 0.792], ["O", 0.9627, 0.9791, 0.9052], ["O", 0.9317, 0.1736, 0.8561], ["Sc", 0.6275, 0.6205, 0.7559], ["O", 0.8306, 0.4063, 0.9119], ["O", 0.2285, 0.2218, 0.796], ["Y", 0.1615, 0.1698, 0.938], ["Sc", 0.1881, 0.0043, 0.6999], ["O", 0.5172, 0.3223, 0.6827], ["O", 0.7549, 0.8525, 0.8529], ["O", 0.265, 0.1882, 0.8953], ["O", 0.3595, 0.0588, 0.8444], ["O", 0.6487, 0.6608, 0.6827], ["Y", 0.6552, 0.1644, 0.938], ["Y", 0.5766, 0.1629, 0.7104], ["O", 0.2086, 0.291, 0.7398], ["Sc", 0.4903, 0.1939, 0.6476], ["O", 0.3067, 0.5009, 0.6914], ["O", 0.3668, 0.1282, 0.7311], ["O", 0.7447, 0.1164, 0.8995], ["O", 0.3502, 0.0145, 0.6758], ["O", 0.498, 0.8406, 0.6726], ["Sc", 0.874, 0.8983, 0.8139], ["Sc", 0.217, 0.0489, 0.8149], ["Sc", 0.0178, 0.1398, 0.6513], ["O", 0.9996, 0.0015, 0.6222], ["Sc", 0.8287, 0.8429, 0.7023], ["O", 0.4997, 0.4526, 0.7317], ["Sc", 0.0595, 0.2103, 0.773], ["O", 0.4294, 0.0149, 0.9116], ["O", 0.8346, 0.1633, 0.6235], ["Sc", 0.7205, 0.0122, 0.8637], ["O", 0.3446, 0.7665, 0.7294], ["Sc", 0.7552, 0.9988, 0.7524], ["O", 0.0497, 0.9094, 0.7934], ["O", 0.1501, 0.8522, 0.7352], ["Sc", 0.5513, 0.1856, 0.8218], ["O", 0.6827, 0.8226, 0.9632], ["O", 0.9019, 0.4072, 0.8556], ["Sc", 0.39, 0.2827, 0.7653], ["Sc", 0.9948, 0.6973, 0.6517], ["Sc", 0.7, 0.4969, 0.702], ["O", 0.4898, 0.9846, 0.9654], ["Sc", 0.9236, 0.3053, 0.8901], ["O", 0.6673, 0.1689, 0.6686], ["Sc", 0.3157, 0.8446, 0.9388], ["O", 0.7436, 0.3337, 0.8012], ["O", 0.003, 0.837, 0.6827], ["O", 0.6659, 0.3376, 0.9646], ["O", 0.3389, 0.1696, 0.6219], ["O", 0.8233, 0.163, 0.9642], ["Sc", 0.8743, 0.272, 0.822], ["O", 0.1782, 0.3454, 0.966], ["Sc", 0.7675, 0.54, 0.8039], ["Sc", 0.1478, 0.68, 0.7152], ["Sc", 0.3356, 0.8507, 0.6496], ["O", 0.664, 0.8378, 0.6217], ["Sc", 0.9625, 0.7929, 0.7584], ["O", 0.3262, 0.6662, 0.9632], ["Y", 0.2, 0.502, 0.6504], ["O", 0.6617, 0.0916, 0.8325], ["O", 0.1636, 0.833, 0.9644], ["O", 0.6704, 0.3288, 0.6226], ["Sc", 0.6748, 0.9944, 0.6509], ["O", 0.1623, 0.1727, 0.6853], ["O", 0.0044, 0.4934, 0.9652], ["O", 0.1005, 0.3245, 0.9098], ["O", 0.0495, 0.9805, 0.8474], ["O", 0.5888, 0.3071, 0.8617], ["O", 0.1442, 0.6526, 0.9196], ["O", 0.1549, 0.3194, 0.6227], ["Sc", 0.353, 0.3439, 0.7018], ["O", 0.4997, 0.0049, 0.6231], ["Sc", 0.8877, 0.3987, 0.7589], ["O", 0.9212, 0.5922, 0.7743], ["Sc", 0.6567, 0.6649, 0.6407], ["O", 0.3268, 0.1731, 0.9644], ["O", 0.8318, 0.9948, 0.6745], ["Sc", 0.4136, 0.1419, 0.8823], ["O", 0.7285, 0.3628, 0.729], ["O", 0.8477, 0.6794, 0.9068], ["O", 0.8305, 0.6357, 0.8447], ["O", 0.4939, 0.5026, 0.6227], ["O", 0.0024, 0.5027, 0.6235], ["Sc", 0.9381, 0.5919, 0.9348], ["Sc", 0.0789, 0.1328, 0.8758], ["O", 0.7685, 0.7306, 0.7878], ["Sc", 0.365, 0.9568, 0.7536], ["O", 0.6303, 0.7923, 0.7343], ["Sc", 0.1615, 0.4941, 0.9398], ["O", 0.0014, 0.3206, 0.6713], ["O", 0.8467, 0.5145, 0.6723], ["O", 0.7974, 0.6651, 0.7299], ["O", 0.8986, 0.2018, 0.7401], ["O", 0.0114, 0.3517, 0.7897], ["O", 0.9275, 0.9566, 0.7383], ["Sc", 0.843, 0.8347, 0.9399], ["O", 0.9959, 0.9921, 0.9651], ["Sc", 0.7771, 0.4732, 0.8736], ["Sc", 0.0623, 0.3156, 0.7127], ["O", 0.333, 0.6829, 0.6221], ["O", 0.1681, 0.682, 0.6719], ["O", 0.0511, 0.4824, 0.7292]]}, "definitions": "The barrier for holes is the channel's valence edge less the insulator's, and that for electrons is the insulator's conduction edge less the channel's. By our own rule, the glass's valence edge passes over one filled level for every 20 anions, which in oxides usually puts it 0.2 to 0.7 eV under the highest, and with nitrogen can put it further. Its conduction edge passes over up to as many empty levels that are spread over fewer than ten atoms.", "run_times": ["r²SCAN and HSE06 on the channel's crystal (8 atoms): 8 s on 16 vCPUs (Intel Xeon).", "melt, quench and vibrations of the glass with PET-MAD, 6 runs (105 atoms): 2,386 to 2,603 s each on 4 vCPUs (AMD EPYC).", "r²SCAN relaxation of the glass in the DFT code, 6 runs (105 atoms): 114 to 541 s each on 16 vCPUs (AMD EPYC, Intel Xeon).", "levels of the glass in the DFT code, once with HSE06 and twice with dielectric-dependent PBE0, 6 runs (105 atoms): 215 to 831 s each on 16 vCPUs (AMD EPYC, Intel Xeon).", "melt and quench of the insulator on the channel with PET-MAD, 10 runs (280 atoms): 1,102 to 3,342 s each on 16 vCPUs (AMD EPYC).", "r²SCAN relaxation of the stack in the DFT code, 10 runs (376 atoms): 159 to 550 s each on 16 vCPUs (AMD EPYC, Intel Xeon)."]}